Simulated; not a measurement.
{"material": "amorphous SiO₂/largely crystalline HfO₂ with an oxide layer of Tm", "family": "dipole layers between amorphous silica and largely crystalline hafnia", "design": {"dopant": "Tm", "codopant": null, "share": 50}, "added_cations_1e14_per_cm2": {"Tm": 7.26}, "method": "Learned potentials made this structure. NEP89 quenched the two films, and PET-MAD relaxed them, and then, with every mass set to 25 u, melted the middle of the stack at 5000 K, held it at 3200 K for 4.5 ps, cooled it to 1400 K in 9 ps and then to 100 K, and relaxed it. r²SCAN in our DFT code at 500 eV (PAW, Γ point, dipole correction) then relaxed it for up to 12 steps, towards 0.12 eV/Å. Atoms tagged 0 stayed where the potentials put them, and those tagged 2 moved as one body. The undoped stacks' and crystalline oxides' values were calculated beforehand in our DFT code, with the same PAW files. A threshold shift is the vacuum step of a blank, which is the same stack with a layer of HfO₂, less this stack's. The learned potential is poor for open 4f shells, so it melted Lu in place of Tm, and only the DFT relaxation tells the two apart. There Tm is trivalent, with its 4f electrons held in the core, so their levels are left out of the gap.", "check_against_measurements": "This method missed its check: for six elements, differences between mean shifts were 0.32 V off, where 0.25 was allowed and predicting no change gives 0.44. That supports a large change's direction, and not its size. The other quantities are unchecked. No measured shift was compared for Tm.", "limits": "There is no silicon channel, gate metal or fixed charge, and the layer was put at the interface by hand. The potentials have no explicit long-range electrostatics. PET-MAD's energies favour large dipoles more than r²SCAN's do, so it probably exaggerates differences between layers. The slab's free faces can set its gap. The melt's height is fixed by an assumed volume for each oxide, which the added thickness mostly repeats.", "note": "This is one small glass. Its step scatters from glass to glass by 0.6 to 1.2 V, depending on the layer, so only the mean of many is a prediction. A state's shares are as our DFT code divides it among the atoms, and another division would give other shares.", "caution": "Some of these results are doubtful; see the notes after them.", "zero_of_the_shifts": "The blank only adds HfO₂ to HfO₂, which should shift nothing, yet its vacuum step lies 0.26 ± 0.05 V from that of the stack with no layer, for an unknown cause. So the zero of these shifts is unsure by about that much, and those from the blank were mostly more negative than the measured ones.", "threshold_shift_of_all_cells_V": {"mean": -0.266, "standard_error": 0.083, "cells": 126, "mean_from_the_stack_with_no_layer": -0.01}, "r2SCAN": {"vacuum_step_hafnia_less_silica_eV": -2.241, "slab_gap_eV": 3.909, "highest_filled_state_shares": {"O": 0.96, "Si": 0.02, "Hf": 0.01, "Tm": 0.01}, "lowest_empty_state_shares": {"O": 0.4, "Si": 0.0, "Hf": 0.6, "Tm": 0.0}, "threshold_shift_V": 1.214, "largest_force_left_eV_per_angstrom": 0.118, "dopants": {"Tm": {"effective_coordination_number": 5.14, "oxygen_bond_angstrom": 2.198, "share_of_its_oxygens_on_Si": 0.45, "share_of_its_oxygens_on_Hf": 0.61}}, "Si_O_Si_bridges": 41, "oxygens_on_one_Si": 14, "O_O_bonds": 0}, "structure_from_the_learned_potentials": {"cell_angstrom": [10.5, 10.5, 29.0], "elements": "O Si O Si O O O O O O Si O Si O O O O Si O Si O O O Si O O Si O O O O Si Si Si O O Si O Si O O O O O O O Si Si Si O Si O Si Si O Si O O O O Si O Si Si O O O O O O Si O O Hf O O O O O O O Hf O O Hf O O Hf Hf Hf Hf O O O O O Hf O O O O O Hf O Hf Hf Hf O Hf O Hf Hf O O O Hf O Hf Hf O O O O Hf O O O O O O Hf O O Hf O O Hf O O Hf Hf O O O O Tm Tm O O Tm O Tm O Tm O O Tm O O O O Tm O Tm", "tags": "10001100010110110101101110011001111100011100111000100111100001000000010011211212221112221112221121211221212112211211211221221222211222112112221111111111111111111111", "positions_angstrom": [[0.318, 6.086, 9.954], [8.499, 0.38, 6.415], [6.005, 5.307, 8.007], [9.253, 5.872, 6.95], [4.994, 5.089, 12.543], [7.095, 3.544, 9.688], [2.183, 1.842, 8.196], [8.112, 10.235, 7.858], [0.698, 2.908, 6.275], [3.089, 8.547, 9.761], [9.8, 2.844, 7.122], [8.263, 6.236, 10.79], [1.024, 2.084, 9.346], [5.594, 0.103, 7.389], [0.589, 4.988, 12.276], [8.514, 2.037, 11.492], [1.512, 9.627, 7.864], [5.3, 4.514, 14.107], [10.091, 1.973, 8.459], [9.37, 6.847, 9.824], [4.64, 4.452, 9.958], [7.318, 10.379, 5.403], [6.887, 0.966, 9.703], [4.309, 5.555, 11.11], [4.335, 9.777, 11.594], [7.854, 5.862, 6.118], [1.434, 7.113, 6.101], [7.362, 0.427, 13.286], [9.638, 8.422, 10.335], [1.994, 0.681, 5.835], [9.397, 4.352, 7.489], [9.474, 1.556, 15.704], [8.789, 1.082, 12.77], [1.205, 5.015, 10.765], [9.157, 6.051, 13.752], [4.933, 7.091, 10.92], [5.011, 2.874, 6.2], [5.503, 6.865, 5.9], [4.252, 7.87, 5.908], [5.895, 9.136, 9.455], [0.542, 1.14, 15.895], [1.235, 1.027, 10.503], [9.069, 6.907, 8.214], [4.816, 9.271, 5.192], [9.852, 10.352, 12.291], [2.702, 5.617, 11.053], [7.107, 2.246, 10.663], [2.5, 8.381, 8.256], [2.096, 2.129, 6.591], [8.59, 2.023, 6.393], [9.54, 8.777, 11.905], [5.71, 4.23, 5.619], [5.738, 3.947, 8.884], [0.143, 6.173, 13.262], [8.143, 8.456, 12.611], [4.644, 8.669, 10.413], [5.879, 2.362, 11.645], [1.685, 7.072, 7.72], [0.053, 6.23, 5.982], [9.991, 10.393, 6.109], [1.025, 9.971, 6.334], [6.731, 5.18, 14.472], [6.66, 10.376, 8.57], [6.28, 5.552, 6.406], [3.852, 8.416, 7.374], [5.303, 1.534, 5.318], [3.381, 3.003, 6.166], [5.571, 2.79, 7.745], [1.128, 8.597, 5.506], [1.19, 3.603, 9.991], [5.718, 0.02, 5.766], [2.946, 6.941, 5.415], [6.401, 2.769, 18.06], [0.789, 8.521, 14.716], [6.352, 9.107, 21.988], [7.322, 8.474, 16.459], [6.297, 7.815, 14.134], [6.349, 3.861, 21.99], [9.408, 8.152, 18.702], [8.102, 3.534, 23.8], [8.102, 8.786, 23.801], [4.6, 4.975, 22.283], [0.251, 7.826, 12.632], [4.278, 7.598, 19.616], [10.012, 1.395, 19.696], [9.85, 9.109, 21.985], [1.108, 1.092, 23.748], [8.1, 10.224, 22.275], [8.05, 9.506, 18.041], [2.788, 1.118, 19.661], [8.204, 3.999, 18.063], [9.854, 1.134, 21.794], [4.602, 1.092, 23.747], [2.848, 3.862, 21.99], [4.391, 7.759, 16.817], [4.0, 2.496, 16.775], [4.602, 10.222, 22.276], [6.148, 0.142, 17.968], [1.099, 3.532, 23.808], [8.483, 2.702, 19.54], [8.037, 5.515, 20.049], [6.351, 6.385, 21.798], [2.85, 7.638, 23.38], [1.078, 5.155, 20.222], [2.85, 2.386, 23.375], [4.574, 3.787, 18.145], [9.851, 2.388, 23.376], [9.684, 5.293, 17.993], [7.572, 9.284, 14.571], [1.096, 8.786, 23.802], [1.101, 4.973, 22.283], [10.009, 6.396, 19.557], [3.075, 1.503, 13.181], [2.853, 1.139, 21.788], [7.948, 0.081, 20.037], [2.781, 6.174, 19.703], [4.596, 3.532, 23.804], [6.209, 6.44, 19.674], [4.705, 9.085, 18.343], [9.854, 3.858, 21.989], [8.094, 1.096, 23.745], [1.354, 7.459, 19.235], [1.107, 6.345, 23.752], [1.099, 10.225, 22.275], [3.086, 5.233, 17.905], [2.855, 6.388, 21.796], [2.849, 9.113, 21.993], [9.85, 6.384, 21.798], [8.102, 6.344, 23.754], [8.115, 0.529, 16.001], [6.301, 1.321, 19.649], [6.349, 1.135, 21.789], [4.602, 8.782, 23.801], [6.352, 7.636, 23.38], [4.381, 2.436, 19.614], [6.328, 5.322, 17.876], [9.851, 7.641, 23.377], [4.651, 5.084, 20.098], [2.955, 10.237, 18.152], [6.349, 2.387, 23.373], [8.103, 4.974, 22.28], [4.601, 6.342, 23.758], [8.902, 2.872, 16.558], [4.717, 10.442, 20.133], [1.091, 10.384, 20.185], [2.799, 6.429, 16.166], [2.257, 0.03, 11.974], [4.9, 0.294, 15.089], [9.76, 0.2, 18.141], [0.892, 9.252, 18.247], [1.555, 8.212, 16.49], [2.745, 1.043, 15.231], [5.406, 2.921, 14.354], [5.157, 1.016, 12.987], [6.616, 8.237, 18.954], [4.318, 5.335, 15.159], [6.112, 6.744, 15.933], [9.478, 9.036, 14.934], [9.38, 1.851, 14.058], [2.018, 9.818, 14.008], [1.257, 6.472, 14.455], [7.352, 6.422, 12.717], [1.237, 2.272, 19.254], [6.038, 1.677, 16.107]]}, "structure_after_r2SCAN": {"cell_angstrom": [10.5, 10.5, 29.0], "elements": "O Si O Si O O O O O O Si O Si O O O O Si O Si O O O Si O O Si O O O O Si Si Si O O Si O Si O O O O O O O Si Si Si O Si O Si Si O Si O O O O Si O Si Si O O O O O O Si O O Hf O O O O O O O Hf O O Hf O O Hf Hf Hf Hf O O O O O Hf O O O O O Hf O Hf Hf Hf O Hf O Hf Hf O O O Hf O Hf Hf O O O O Hf O O O O O O Hf O O Hf O O Hf O O Hf Hf O O O O Tm Tm O O Tm O Tm O Tm O O Tm O O O O Tm O Tm", "tags": "10001100010110110101101110011001111100011100111000100111100001000000010011211212221112221112221121211221212112211211211221221222211222112112221111111111111111111111", "positions_angstrom": [[0.318, 6.075, 9.923], [8.499, 0.38, 6.415], [6.005, 5.307, 8.007], [9.253, 5.872, 6.95], [4.918, 4.962, 12.454], [7.075, 3.546, 9.717], [2.183, 1.842, 8.196], [8.112, 10.235, 7.858], [0.698, 2.908, 6.275], [3.07, 8.526, 9.769], [9.8, 2.844, 7.122], [8.263, 6.121, 10.745], [1.011, 2.048, 9.328], [5.594, 0.103, 7.389], [0.466, 4.829, 12.183], [8.43, 1.983, 11.53], [1.512, 9.627, 7.864], [5.135, 4.286, 13.998], [10.091, 1.973, 8.459], [9.35, 6.787, 9.799], [4.563, 4.413, 9.887], [7.318, 10.379, 5.403], [6.844, 0.954, 9.71], [4.23, 5.488, 11.049], [4.33, 9.665, 11.564], [7.854, 5.862, 6.118], [1.434, 7.113, 6.101], [7.182, 0.263, 13.175], [9.533, 8.372, 10.283], [1.994, 0.681, 5.835], [9.397, 4.352, 7.489], [9.237, 1.197, 15.687], [8.627, 0.935, 12.745], [1.156, 4.96, 10.716], [8.94, 5.802, 13.632], [4.908, 7.003, 10.855], [5.011, 2.874, 6.2], [5.503, 6.865, 5.9], [4.252, 7.87, 5.908], [5.895, 9.099, 9.429], [0.275, 0.649, 15.845], [1.16, 0.96, 10.462], [9.069, 6.907, 8.214], [4.816, 9.271, 5.192], [9.664, 10.199, 12.263], [2.632, 5.585, 11.058], [7.053, 2.231, 10.67], [2.5, 8.381, 8.256], [2.096, 2.129, 6.591], [8.59, 2.023, 6.393], [9.332, 8.641, 11.848], [5.71, 4.23, 5.619], [5.738, 3.947, 8.884], [-0.083, 5.981, 13.152], [7.915, 8.281, 12.488], [4.659, 8.594, 10.374], [5.794, 2.355, 11.612], [1.685, 7.072, 7.72], [0.053, 6.23, 5.982], [9.991, 10.393, 6.109], [1.025, 9.971, 6.334], [6.557, 4.929, 14.408], [6.66, 10.376, 8.57], [6.28, 5.552, 6.406], [3.852, 8.416, 7.374], [5.303, 1.534, 5.318], [3.381, 3.003, 6.166], [5.571, 2.79, 7.745], [1.128, 8.597, 5.506], [1.199, 3.563, 9.943], [5.718, 0.02, 5.766], [2.946, 6.941, 5.415], [6.067, 2.452, 17.928], [0.541, 8.343, 14.591], [5.957, 8.744, 21.798], [7.038, 8.205, 16.307], [6.076, 7.548, 13.995], [5.954, 3.497, 21.799], [9.054, 7.828, 18.544], [7.707, 3.171, 23.61], [7.707, 8.422, 23.611], [4.205, 4.612, 22.093], [0.007, 7.64, 12.556], [3.9, 7.238, 19.424], [9.645, 1.075, 19.525], [9.455, 8.745, 21.795], [0.713, 0.729, 23.558], [7.705, 9.86, 22.085], [7.69, 9.176, 17.916], [2.411, 0.784, 19.477], [7.856, 3.686, 17.984], [9.459, 0.771, 21.604], [4.207, 0.729, 23.557], [2.453, 3.498, 21.8], [4.1, 7.466, 16.649], [3.696, 2.172, 16.59], [4.207, 9.859, 22.086], [5.773, -0.18, 17.8], [0.704, 3.169, 23.618], [8.116, 2.381, 19.454], [7.653, 5.143, 19.862], [5.956, 6.021, 21.608], [2.455, 7.275, 23.19], [0.694, 4.808, 20.037], [2.455, 2.022, 23.185], [4.228, 3.468, 17.953], [9.456, 2.025, 23.186], [9.322, 4.988, 17.826], [7.313, 9.05, 14.423], [0.701, 8.422, 23.612], [0.706, 4.61, 22.092], [9.643, 6.076, 19.382], [2.898, 1.259, 13.051], [2.458, 0.775, 21.598], [7.55, -0.269, 19.878], [2.389, 5.821, 19.507], [4.202, 3.169, 23.614], [5.807, 6.098, 19.492], [4.337, 8.757, 18.178], [9.459, 3.494, 21.799], [7.699, 0.732, 23.555], [0.984, 7.115, 19.029], [0.712, 5.982, 23.562], [0.704, 9.861, 22.084], [2.734, 4.9, 17.715], [2.46, 6.025, 21.605], [2.454, 8.75, 21.803], [9.455, 6.021, 21.608], [7.708, 5.981, 23.563], [7.821, 0.239, 15.874], [5.908, 0.983, 19.48], [5.954, 0.772, 21.599], [4.207, 8.419, 23.611], [5.957, 7.273, 23.19], [3.999, 2.088, 19.406], [5.951, 4.998, 17.716], [9.456, 7.277, 23.187], [4.261, 4.723, 19.918], [2.606, 9.919, 17.97], [5.954, 2.024, 23.183], [7.708, 4.611, 22.09], [4.206, 5.978, 23.567], [8.701, 2.486, 16.597], [4.328, 10.094, 19.966], [0.717, 10.043, 19.994], [2.516, 6.142, 15.978], [2.139, -0.232, 11.815], [4.69, 0.031, 14.895], [9.372, -0.114, 17.989], [0.524, 8.94, 18.038], [1.303, 7.94, 16.339], [2.551, 0.746, 15.072], [5.204, 2.698, 14.26], [5.009, 0.9, 12.836], [6.241, 7.892, 18.79], [4.09, 5.072, 15.004], [5.866, 6.479, 15.806], [9.206, 8.764, 14.838], [9.19, 1.639, 14.08], [1.831, 9.562, 13.845], [1.017, 6.284, 14.338], [7.152, 6.2, 12.586], [0.865, 1.95, 19.105], [5.807, 1.37, 15.973]]}, "notes_on_the_results": {"known_limit": "Where our DFT code holds a lanthanide's 4f shell in the core, it uses pslibrary's PAW files with an added f projector. That projector was set by agreement with VASP, so a repeat in VASP isn't wholly independent. "}, "run_times": ["melt and quench of 2 cells with the learned potential PET-MAD, 64 runs (164 atoms): 2,026 to 4,630 s each on 4 vCPUs (AMD EPYC, Intel Xeon).", "r²SCAN relaxation in our DFT code, 127 runs (164 atoms): 117 to 1,345 s each on 16 vCPUs (AMD EPYC, Intel Xeon).", "HSE06 single point in our DFT code, 4 runs (164 atoms): 503 to 930 s each on 16 vCPUs (AMD EPYC, Intel Xeon)."]}